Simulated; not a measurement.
{"formula": "WMo2Fe", "space_group": "Cmmm", "property": "altermagnetism and spin splitting", "method": {"name": "r²SCAN", "program": "dft", "known_error": "Its classing of a given order agreed with a second analysis for all 137 antiferromagnets in our tests, so it is as sure as the calculated order and structure."}, "notes": ["The values leave out spin–orbit coupling.", "The remaining notes are on the crystal's structure and ground state.", "r²SCAN puts the magnetic metals Cr, Fe and Co too low in energy beside many of their compounds, so one that has been made can seem unstable, most of all where that element is among its competing phases.", "r²SCAN can give a metal moments that are too large, or that the real one lacks, and can choose the wrong order."], "values": {"is_altermagnet": false, "largest_spin_moment_within_a_sphere_μB": 2.77}, "structure": {"cell": {"a": 3.152, "b": 4.341, "c": 8.679}, "sites": [["W", "2a", 0, 0, 0], ["Mo", "4l", 0, 0.5, 0.2597], ["Fe", "2d", 0, 0, 0.5]], "relaxed_in": "r²SCAN", "starting_structure": "a calculated one from the Alexandria database"}, "ground_state": {"method": "r²SCAN", "program": "dft", "energy_above_hull_meV_per_atom": 91, "magnetic_order": "antiferromagnetic"}, "notes_on_the_results": {"notes": ["In the calculated order, spins are parallel out to 8.17 Å, and opposed in half of the Fe–Fe pairs at 8.68 Å and in all at 9.08 Å. The real crystal's pattern can be another.", "It isn't an altermagnet, since a translation takes one spin's atoms to the other's, which makes the two spins' bands the same at every k-point. None of the orders that were searched is one."]}}